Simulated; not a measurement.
{"title": "Sn dissolved in Nb₂N", "series": ["Guests in Nb₂N, between the sites", "Guests in Nb₂N, on the N site", "Guests in Nb₂N, on the Nb site", "Sn in conducting nitrides, between the sites", "Sn in conducting nitrides, on a metal's site", "Sn in conducting nitrides, on a non-metal's site"], "method": "Plane-wave PAW DFT in our DFT code, in a neutral periodic cell of the ideal crystal, of fixed size, at 0 K, with no zero-point energy or spin–orbit coupling. The learned potential PET-OMat-S 1.0 proposed starting structures, and gives none of the values. r²SCAN relaxed them with quicker settings: a 2×2×2 k-mesh, a smearing of 0.2 eV, coarser grids, larger cores for a host's late metals, and plane waves that fade out around 390 eV. r²SCAN's energies are single points at those structures, on a 6×6×6 mesh (interpolated from a coarser one) with that cutoff at 510 eV and a search for lower electronic and magnetic states, and are extrapolated from a smearing of 0.1 eV to none. PBEsol, RPBE and optB86b-vdW gave single points on the coarse mesh, with spin only where r²SCAN has moments and with those structures stretched to each one's own lattice, and take r²SCAN's correction for the mesh.", "definitions": "A solution energy is that of putting one guest atom in the crystal, and is positive where that costs energy. The guest comes from white (β) Sn. A removed host atom goes to a reservoir at either of two limits. Each is where the host meets that pure element (body-centred cubic Nb; N₂ gas) or, if that comes first, where the other element's vacancies cost nothing. Each method has its own limits, which are named as in r²SCAN. These are outer bounds, which ignore antisites, the host's other compounds and any that the guest would form. A relaxation volume is by how much the defect would swell the crystal at a fixed shape (which the bulk modulus also assumes), from the cell's pressure. The strain energy is roughly what that swelling would take off the solution energy, and hasn't been taken off. A route's highest saddle includes the making of any vacancy, and so is its activation energy in equilibrium, along its easiest direction. Routes and sites that aren't listed aren't compared, and may be lower.", "known_errors": "These solution energies haven't been checked against measurements. Interstitials' barriers in compounds haven't been checked against measurements. In compounds, activation energies were on average 51% off the measured ones, and 9 of 10 were too high. That misses our mark for the values. In tests, a final mesh 1.6 times as dense moved 9 solution energies by 0.03 eV on average (0.9% of their size, and 0.06 eV at most). Cells of twice the size moved 15 solution energies by 0.05 eV on average (1.4% of their size, and 0.19 eV at most). VASP in our DFT code's place moved 9 solution energies by 0.01 eV on average (0.3% of their size, and 0.03 eV at most).", "doubts": ["Some of these results are doubtful; see the notes after them."], "host": {"name": "Nb₂N", "structure": "ε-Fe₂N type, a hexagonal metal with half its octahedral holes filled", "space_group": "P-31m (162)", "r²SCAN lattice constants, Å": [5.304, 5.304, 4.977], "r²SCAN bulk modulus, GPa": 270, "supercell": "108 sites, at least 11.72 Å from their images", "formation energy, eV per atom": {"r²SCAN": -1.05, "PBEsol": -1.07, "RPBE": -0.81, "optB86b-vdW": -1.05}, "r²SCAN mean Bader charges, e": {"Nb": 0.89, "N": -1.78}, "r²SCAN chemical potentials, in eV from the pure elements'": {"Nb-rich": {"Nb": 0.0, "N": -3.15}, "N-rich": {"Nb": -1.58, "N": 0.0}}}, "sites": {"on the Nb site": {"solution energy, eV": {"against pure Nb": {"r²SCAN": 3.15, "PBEsol": 3.13, "RPBE": 3.08, "optB86b-vdW": 3.16}, "Nb-rich": {"r²SCAN": 3.15, "PBEsol": 3.13, "RPBE": 3.08, "optB86b-vdW": 3.16}, "N-rich": {"r²SCAN": 1.57, "PBEsol": 1.52, "RPBE": 1.86, "optB86b-vdW": 1.59}}, "agreement": "r²SCAN, PBEsol, RPBE and optB86b-vdW put its value against pure Nb from 3.08 to 3.16 eV, a spread of 3% of r²SCAN's value.", "in r²SCAN": {"guest's nearest atoms' distances, Å": {"N": [2.34, 2.41, 2.41], "Nb": [2.92, 2.97, 2.97]}, "guest's Bader charge, e": 0.08, "guest's Bader volume, Å³": 18.9, "guest's moment, μB": 0.0, "relaxation volume, Å³": 4.4, "those distances in the perfect crystal, Å": {"N": [2.16, 2.17, 2.17]}, "guest's distance from the site, Å": 0.11, "largest move of a host atom, Å": 0.24, "strain energy of the fixed cell, eV": 0.01, "atoms around the guest (x y z from it, Å)": "N -0.98 1.69 1.28; N 1.92 -0.01 -1.46; N -0.95 -1.67 -1.46; Nb 0.87 -1.51 2.34; Nb 0.87 1.56 2.37; Nb -1.79 0.03 2.37; Nb 2.65 -1.52 -0.14; Nb -0.02 -3.06 -0.14; Nb 0.00 3.06 -0.08; Nb -2.65 1.53 -0.08; Nb 2.67 1.53 -0.13; Nb -2.66 -1.55 -0.13; Nb 0.90 1.49 -2.60; Nb -1.74 -0.04 -2.60; Nb 0.91 -1.57 -2.60"}}, "on the N site": {"solution energy, eV": {"against pure N": {"r²SCAN": 8.96, "PBEsol": 9.34, "RPBE": 8.34, "optB86b-vdW": 9.15}, "Nb-rich": {"r²SCAN": 5.81, "PBEsol": 6.13, "RPBE": 5.9, "optB86b-vdW": 6.0}, "N-rich": {"r²SCAN": 8.96, "PBEsol": 9.34, "RPBE": 8.34, "optB86b-vdW": 9.15}}, "agreement": "r²SCAN, PBEsol, RPBE and optB86b-vdW put its value against pure N from 8.34 to 9.34 eV, a spread of 11% of r²SCAN's value.", "in r²SCAN": {"guest's nearest atoms' distances, Å": {"Nb": [2.55, 2.55, 2.55, 2.55, 2.55, 2.55], "N": [3.17, 3.17, 3.17]}, "guest's Bader charge, e": -1.02, "guest's Bader volume, Å³": 21.5, "guest's moment, μB": 0.0, "relaxation volume, Å³": 25.4, "those distances in the perfect crystal, Å": {"Nb": [2.17, 2.17, 2.17, 2.17, 2.17, 2.17]}, "guest's distance from the site, Å": 0.0, "largest move of a host atom, Å": 0.43, "strain energy of the fixed cell, eV": 0.37, "atoms around the guest (x y z from it, Å)": "Nb 1.21 1.68 1.48; Nb -0.85 -1.89 -1.48; Nb 2.06 0.21 -1.48; Nb -2.06 0.21 1.49; Nb -1.21 1.68 -1.48; Nb 0.85 -1.89 1.49; N 0.00 -3.17 0.00; N -2.75 1.59 0.00; N 2.75 1.59 0.00", "each Wyckoff site's energy over the lowest, with the quicker settings, eV": [["1a", 0.67], ["2d", 0.0]]}}, "added, as an interstitial": {"solution energy, eV": {"r²SCAN": 8.23, "PBEsol": 8.47, "RPBE": 8.21, "optB86b-vdW": 8.25}, "agreement": "r²SCAN, PBEsol, RPBE and optB86b-vdW put it from 8.21 to 8.47 eV, a spread of 3% of r²SCAN's value.", "in r²SCAN": {"form": "The guest is on a site of N, 0.38 Å from its centre. Empty or shared site: Nb (1.8 Å from the guest). An atom of Nb (2.5 Å from the guest) lies off the sites, 2.13 Å from an atom of N. An atom of N (3.3 Å from the guest) lies off the sites, 2.14 Å from an atom of Nb.", "guest's nearest atoms' distances, Å": {"Nb": [2.52, 2.55, 2.57, 2.57, 2.63, 2.66], "N": [3.04, 3.05, 3.27]}, "guest's Bader charge, e": -0.91, "guest's Bader volume, Å³": 21.1, "guest's moment, μB": 0.0, "relaxation volume, Å³": 28.7, "atoms around the guest (x y z from it, Å)": "Nb 1.45 1.42 1.49; Nb -1.30 1.33 -1.75; Nb -2.19 -0.27 1.31; Nb 2.00 -0.24 -1.58; Nb 0.84 -2.13 1.29; Nb -0.92 -2.03 -1.46; N -2.78 1.21 -0.15; N 2.79 1.21 -0.19; N -2.68 -1.87 -0.14; Nb -1.70 2.67 1.07; N -0.02 -3.44 -0.15", "strain energy of the fixed cell, eV": 0.48}}}, "compared": {"Nb-rich": {"lowest of these sites": {"r²SCAN": "Nb site", "PBEsol": "Nb site", "RPBE": "Nb site", "optB86b-vdW": "Nb site"}, "each route's highest saddle over the guest on its lowest site, eV": {"as an interstitial": {"r²SCAN": 6.04, "PBEsol": 5.95, "RPBE": 5.92, "optB86b-vdW": 5.71}, "by Nb vacancies": {"r²SCAN": 5.79, "PBEsol": 6.11, "RPBE": 5.38, "optB86b-vdW": 5.9}}, "lowest of these routes": {"r²SCAN": "by Nb vacancies", "PBEsol": "as an interstitial", "RPBE": "by Nb vacancies", "optB86b-vdW": "as an interstitial"}}, "N-rich": {"lowest of these sites": {"r²SCAN": "Nb site", "PBEsol": "Nb site", "RPBE": "Nb site", "optB86b-vdW": "Nb site"}, "each route's highest saddle over the guest on its lowest site, eV": {"as an interstitial": {"r²SCAN": 7.62, "PBEsol": 7.55, "RPBE": 7.13, "optB86b-vdW": 7.29}, "by Nb vacancies": {"r²SCAN": 4.22, "PBEsol": 4.5, "RPBE": 4.16, "optB86b-vdW": 4.32}}, "lowest of these routes": {"r²SCAN": "by Nb vacancies", "PBEsol": "by Nb vacancies", "RPBE": "by Nb vacancies", "optB86b-vdW": "by Nb vacancies"}}}, "notes_on_the_results": {"doubts": ["With the quicker settings r²SCAN also found a structure 1.16 eV under the lowest interstitial, in which the defect has come apart or disordered the host. It isn't counted.", "The route as an interstitial has doubts, which its own record lists.", "The route by Nb vacancies has doubts, which its own record lists."]}, "run_times": ["r²SCAN relaxation of the perfect supercell, in our DFT code (108 atoms): 61 s on 16 vCPUs (AMD EPYC).", "r²SCAN single points at the full cutoff, on the fine mesh with a search for lower electronic states, and on the coarse mesh, in our DFT code (108 atoms): 679 s on 16 vCPUs (AMD EPYC).", "single points in PBEsol, RPBE, optB86b-vdW, in our DFT code (108 atoms): 146 s on 8 vCPUs (AMD EPYC).", "relaxations of a reference crystal or molecule in each functional, in our DFT code, 8 runs (1 to 9 atoms): 7 to 87 s each on 8 vCPUs (AMD EPYC).", "a search for single sites' forms with the learned potential PET-OMat-S 1.0, which only proposes structures, 2 runs (108 atoms): 74 to 358 s each on 4 vCPUs (AMD EPYC).", "r²SCAN relaxations of one site, in our DFT code, 2 runs (108 atoms): 58 to 326 s each on 8 vCPUs (AMD EPYC).", "r²SCAN single points at the full cutoff, on the fine mesh with a search for lower electronic states, and on the coarse mesh, in our DFT code, 6 runs (108 to 109 atoms): 33 to 45 s each on one H100.", "single points in PBEsol, RPBE, optB86b-vdW, in our DFT code, 3 runs (108 to 109 atoms): 11 to 24 s each on one H100.", "a search for forms and paths with the learned potential PET-OMat-S 1.0, which only proposes structures (109 atoms): 2,866 s on 8 vCPUs (AMD EPYC).", "a stretch of the search for the lowest path, which is many r²SCAN relaxations and elastic bands, in our DFT code (109 atoms): 570 s on one H100."]}